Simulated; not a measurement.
{"formula": "CsRbZn2Sb2", "space_group": "P-3m1", "property": "spin–orbit splittings at the band edges", "method": {"name": "r²SCAN with spin–orbit coupling", "program": "our DFT code", "known_error": "In our tests on 11 semiconductors with no atom heavier than tellurium, r²SCAN's split-off energies were typically 5% under the measured ones (in Carrier and Wei, arXiv:cond-mat/0403409), while its gaps are usually too narrow, and its spin splittings have had only one test against measurement (Sakano et al., arXiv:1205.3005)."}, "notes": ["The bands, and so the gap, were made self-consistent with spin–orbit coupling, with no atom moved.", "The crystal has an inversion, which with time reversal keeps every level twofold, so no band's spins are split.", "The remaining notes are on the crystal's structure and ground state.", "Without spin–orbit coupling, a narrow gap in r²SCAN+rVV10 of a compound of Sb, Te, Hg or Tl can be too wide as well as too narrow.", "With spin–orbit coupling a gap in r²SCAN+rVV10 is usually too narrow, so it needn't be nearer the real one than the gap without."], "structure": {"cell": {"a": 4.535, "c": 11.541}, "sites": [["Cs", "1a", 0, 0, 0], ["Rb", "1b", 0, 0, 0.5], ["Zn", "2d", "1/3", "2/3", 0.2607], ["Sb", "2d", "1/3", "2/3", 0.7407]], "relaxed_in": "r²SCAN+rVV10", "starting_structure": "a calculated one from the Alexandria database"}, "values": {"r²SCAN_gap_without_the_coupling_eV": 0.93, "r²SCAN_gap_with_the_coupling_eV": 0.74, "valence_top_at": "Γ", "conduction_bottom_at": "M", "valence_spin_splitting_meV": 0, "valence_spin_splitting_coefficient_α_eV_Å": 0, "conduction_spin_splitting_meV": 0, "conduction_spin_splitting_coefficient_α_eV_Å": 0}, "ground_state": {"method": "r²SCAN+rVV10", "program": "our DFT code", "energy_above_hull_meV_per_atom": 0, "magnetic_order": "none"}, "repeats": [{"of": "a study of the band edges with spin–orbit coupling", "report": ["VASP calculated the crystal again in r²SCAN with spin–orbit coupling, self-consistently and with no atom moved. VASP's levels were taken at the k-points of our DFT code's edges. The bands without the coupling are our DFT code's.", "Band gap with the coupling: 0.74 eV, indirect, from Γ to M. At the valence edge's k-point the direct gap is only 18 meV wider.", "Without the coupling, neither edge is a threefold level that lies clear of the other bands, so no split-off energy is given.", "The crystal has an inversion, which with time reversal keeps every level twofold, so no band's spins are split."]}], "notes_on_the_results": {"notes": ["Without the coupling, neither edge is a threefold level that lies clear of the other bands, so no split-off energy is given."]}, "run_times": {"this_property": ["Our DFT code, r²SCAN single point, 2 runs (6 atoms): 4 s (50 k-points) and 6 s (243 k-points) on 4 vCPUs (AMD EPYC).", "Our DFT code, r²SCAN single point with band energies, 2 runs (6 atoms, 144 k-points): 4 s (bands at 8 k-points) and 8 s (bands at 69 k-points) on 4 vCPUs (AMD EPYC).", "Our DFT code, r²SCAN+SOC single point with band energies (6 atoms, 72 k-points, with a search for the band edges over many further k-points): 8 s on 16 vCPUs (AMD EPYC).", "Together these used 3.6 vCPU-minutes."]}}